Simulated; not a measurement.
{"material": "amorphous La₀.₇Si₀.₃O₁.₆₅ on monolayer MoS₂", "family": "amorphous insulators on monolayer channels", "design": {"channel": "MoS2", "host": "La", "guest": "Si", "share": 0.3, "nitrogen": 0}, "what": "one cell of amorphous La₀.₇Si₀.₃O₁.₆₅", "formula": "La26O61Si11", "method": "Quenched from the melt with the learned potential PET-MAD, which also gave the vibrations, and relaxed with its cell in r²SCAN (our DFT code). The gap with vibrations is from one snapshot, so its difference from the gap at rest is noisy. A gap is at Γ. It passes over one filled level for every 20 anions, and up to as many empty ones that are spread over fewer than ten atoms. The optical permittivity is from r²SCAN in VASP.", "check_against_measurements": {"summary": "This method failed its check, against 20 barriers for holes by photoemission on MoS₂ and WS₂ of one or more layers. A change of insulator was 1.31 eV off (root mean square), where 0.5 was allowed and predicting no change gives 1.28. The values were 1.0 eV off, and the worst, one each of TiO₂ and ZnO, 2.5 eV. Three changes of channel on silica were 0.95 eV off, against 0.57. Six conduction edges by internal photoemission were from 0.4 eV too low to 1.4 eV too high. These figures are from before hydrogen was tethered to the anions in the melt. The channel's gap, which the barrier for electrons subtracts, is unchecked, as are the density, the permittivity and the bonds.", "properties": {}}, "caveats": ["By our own rule, a cell is partly crystallised if its cations' strongest Bragg peak is over half a perfect crystal's. Glassy ones have 0.15 to 0.4 of it, and some lie between.", "The hybrid's gaps of these glasses can miss those of real films by about 2 eV either way. Silica's is 9.9 eV against a measured 8.9 (Afanas'ev and Stesmans, 2000)."], "quench_ps": 14.7, "partly_crystallised": false, "density_g_cm3": 5.331, "optical_permittivity_zz": 3.769, "gap_ev": {"r2scan": 4.535, "hse06": 5.613, "dielectric_dependent_pbe0": 6.497, "dielectric_dependent_pbe0_with_vibrations": 6.182}, "cations": {"La": {"anions_around": 7.308, "median_bond_angstrom": 2.527}, "Si": {"anions_around": 4.0, "median_bond_angstrom": 1.631}}, "largest_force_left_ev_angstrom": 0.037, "structure_from_learned_potential": {"lattice_angstrom": [[11.475, 0.0, 0.0], [0.0, 11.475, 0.0], [0.0, 0.0, 11.475]], "sites_fractional": [["O", 0.1842, 0.7639, 0.2955], ["La", 0.6284, 0.3592, 0.5244], ["La", 0.1325, 0.1974, 0.4558], ["La", 0.061, 0.5573, 0.9484], ["O", 0.885, 0.6121, 0.828], ["O", 0.6941, 0.4962, 0.6668], ["Si", 0.1469, 0.0427, 0.2192], ["La", 0.2728, 0.7685, 0.107], ["La", 0.8562, 0.944, 0.6248], ["Si", 0.6185, 0.9414, 0.3878], ["O", 0.8279, 0.4437, 0.1781], ["O", 0.7745, 0.1338, 0.1168], ["La", 0.1199, 0.2589, 0.8182], ["La", 0.7898, 0.1782, 0.8495], ["O", 0.1269, 0.3648, 0.0012], ["O", 0.6953, 0.0011, 0.4901], ["O", 0.2693, 0.0236, 0.2901], ["O", 0.6519, 0.2885, 0.9325], ["La", 0.9677, 0.2622, 0.0857], ["O", 0.749, 0.6202, 0.0454], ["La", 0.0141, 0.9179, 0.9428], ["La", 0.2725, 0.4929, 0.4537], ["O", 0.3093, 0.2764, 0.5203], ["O", 0.2285, 0.9644, 0.8147], ["O", 0.6749, 0.2508, 0.3421], ["Si", 0.8693, 0.2495, 0.594], ["O", 0.4304, 0.4486, 0.5977], ["O", 0.4034, 0.6289, 0.3259], ["O", 0.123, 0.9377, 0.1238], ["La", 0.988, 0.8158, 0.2787], ["O", 0.1534, 0.1222, 0.6567], ["O", 0.3209, 0.6699, 0.5611], ["Si", 0.8062, 0.7246, 0.7924], ["O", 0.8775, 0.8605, 0.4374], ["O", 0.4897, 0.9962, 0.4033], ["O", 0.9661, 0.258, 0.2974], ["La", 0.4431, 0.0417, 0.1858], ["O", 0.8878, 0.3702, 0.9298], ["O", 0.7423, 0.2069, 0.6398], ["O", 0.2947, 0.5576, 0.0178], ["Si", 0.7417, 0.9957, 0.1266], ["La", 0.767, 0.6821, 0.4624], ["O", 0.9806, 0.1238, 0.9202], ["O", 0.5942, 0.5499, 0.4347], ["O", 0.9411, 0.2902, 0.7078], ["La", 0.4578, 0.2699, 0.8904], ["O", 0.4589, 0.2387, 0.1039], ["O", 0.3588, 0.9486, 0.0056], ["La", 0.8347, 0.1232, 0.3478], ["O", 0.4314, 0.8453, 0.2122], ["O", 0.1353, 0.7507, 0.9351], ["Si", 0.8362, 0.5842, 0.1491], ["O", 0.6345, 0.9503, 0.0481], ["O", 0.6127, 0.8021, 0.3845], ["O", 0.0458, 0.917, 0.7102], ["O", 0.8449, 0.8458, 0.8522], ["O", 0.51, 0.8419, 0.6717], ["O", 0.4449, 0.0536, 0.8254], ["La", 0.9826, 0.4527, 0.3367], ["O", 0.1146, 0.5549, 0.748], ["O", 0.3852, 0.6472, 0.8138], ["O", 0.4979, 0.479, 0.9263], ["O", 0.1547, 0.1736, 0.1652], ["O", 0.8467, 0.3574, 0.5057], ["La", 0.3383, 0.823, 0.4097], ["La", 0.5176, 0.6345, 0.6504], ["La", 0.6331, 0.3298, 0.1708], ["Si", 0.3242, 0.0319, 0.8979], ["O", 0.274, 0.1583, 0.9314], ["La", 0.9502, 0.5049, 0.6432], ["Si", 0.5029, 0.5297, 0.3249], ["O", 0.9752, 0.6145, 0.1346], ["La", 0.217, 0.7262, 0.7254], ["O", 0.3035, 0.3301, 0.7538], ["La", 0.534, 0.0411, 0.6269], ["O", 0.4946, 0.2456, 0.6645], ["La", 0.602, 0.7344, 0.1702], ["O", 0.6738, 0.9865, 0.2604], ["O", 0.0418, 0.0281, 0.3151], ["La", 0.2793, 0.357, 0.1373], ["O", 0.8571, 0.9171, 0.1287], ["O", 0.6854, 0.0086, 0.7605], ["O", 0.8218, 0.742, 0.652], ["O", 0.4721, 0.7019, 0.0118], ["O", 0.0914, 0.3891, 0.5071], ["O", 0.5768, 0.5322, 0.2038], ["Si", 0.4124, 0.5907, 0.943], ["O", 0.1786, 0.4336, 0.2799], ["O", 0.6684, 0.6951, 0.8166], ["O", 0.7996, 0.6671, 0.2604], ["La", 0.5644, 0.8689, 0.8678], ["Si", 0.167, 0.9858, 0.6822], ["La", 0.7178, 0.4863, 0.885], ["O", 0.9333, 0.1387, 0.5318], ["O", 0.2434, 0.9143, 0.5896], ["O", 0.4427, 0.4023, 0.3323], ["O", 0.9508, 0.6015, 0.4692], ["Si", 0.3772, 0.3217, 0.6343]]}, "structure_after_r2scan": {"lattice_angstrom": [[11.315, 0.03, -0.12], [0.03, 11.439, -0.336], [-0.12, -0.336, 11.794]], "sites_fractional": [["O", 0.1852, 0.7907, 0.2802], ["La", 0.6336, 0.3389, 0.5286], ["La", 0.1804, 0.1382, 0.4769], ["La", 0.0516, 0.5668, 0.9482], ["O", 0.8802, 0.6274, 0.8226], ["O", 0.7238, 0.4456, 0.6867], ["Si", 0.1291, 0.0895, 0.2047], ["La", 0.2669, 0.7925, 0.0913], ["La", 0.8566, 0.9454, 0.6168], ["Si", 0.6021, 0.922, 0.3957], ["O", 0.9362, 0.5106, 0.1456], ["O", 0.6395, 0.0953, 0.1078], ["La", 0.1285, 0.2756, 0.8122], ["La", 0.7763, 0.205, 0.8066], ["O", 0.1135, 0.3724, 0.9897], ["O", 0.6819, 0.9742, 0.5002], ["O", 0.2601, 0.1054, 0.2669], ["O", 0.6786, 0.3008, 0.9665], ["La", 0.9308, 0.2863, 0.0479], ["O", 0.7465, 0.6138, 0.0565], ["La", 0.0021, 0.922, 0.933], ["La", 0.2913, 0.4626, 0.4545], ["O", 0.368, 0.21, 0.5641], ["O", 0.234, 0.9607, 0.8211], ["O", 0.645, 0.2126, 0.354], ["Si", 0.8978, 0.2259, 0.572], ["O", 0.4414, 0.4276, 0.6093], ["O", 0.4228, 0.6141, 0.3336], ["O", 0.1169, 0.9762, 0.1126], ["La", 0.9925, 0.8526, 0.2664], ["O", 0.1496, 0.1151, 0.6805], ["O", 0.3159, 0.6529, 0.558], ["Si", 0.7955, 0.7289, 0.7777], ["O", 0.8972, 0.8579, 0.4421], ["O", 0.4709, 0.9796, 0.4144], ["O", 0.8431, 0.2805, 0.2284], ["La", 0.4469, 0.0548, 0.204], ["O", 0.8941, 0.4002, 0.8903], ["O", 0.7687, 0.1763, 0.6054], ["O", 0.2759, 0.5645, 0.0112], ["Si", 0.7106, 0.9792, 0.1398], ["La", 0.7857, 0.6819, 0.4387], ["O", 0.947, 0.1279, 0.8991], ["O", 0.6065, 0.5556, 0.4805], ["O", 0.9574, 0.2867, 0.6848], ["La", 0.475, 0.2647, 0.9194], ["O", 0.4448, 0.2576, 0.1188], ["O", 0.3649, 0.965, 0.0149], ["La", 0.8245, 0.1219, 0.3429], ["O", 0.4205, 0.8488, 0.2148], ["O", 0.1349, 0.7617, 0.9142], ["Si", 0.8668, 0.6349, 0.1317], ["O", 0.6683, 0.8679, 0.0615], ["O", 0.5948, 0.7815, 0.3872], ["O", 0.0535, 0.8998, 0.7074], ["O", 0.8263, 0.8583, 0.8321], ["O", 0.5005, 0.8429, 0.6872], ["O", 0.4444, 0.0594, 0.8374], ["La", 0.994, 0.412, 0.3338], ["O", 0.1049, 0.5356, 0.7513], ["O", 0.3739, 0.63, 0.8122], ["O", 0.4883, 0.4768, 0.9406], ["O", 0.0955, 0.2172, 0.1595], ["O", 0.8649, 0.3191, 0.4777], ["La", 0.3416, 0.7972, 0.4043], ["La", 0.5106, 0.6411, 0.6552], ["La", 0.633, 0.3175, 0.1941], ["Si", 0.3235, 0.039, 0.9076], ["O", 0.2676, 0.166, 0.9418], ["La", 0.923, 0.494, 0.6546], ["Si", 0.5336, 0.5293, 0.3591], ["O", 0.9628, 0.7252, 0.0795], ["La", 0.2021, 0.7081, 0.7266], ["O", 0.3269, 0.3213, 0.7724], ["La", 0.5092, 0.0344, 0.631], ["O", 0.5402, 0.2513, 0.7085], ["La", 0.5869, 0.7173, 0.1722], ["O", 0.657, 0.9588, 0.2725], ["O", 0.0445, 0.062, 0.3113], ["La", 0.257, 0.3588, 0.1262], ["O", 0.8504, 0.9929, 0.1618], ["O", 0.6753, 0.0286, 0.7617], ["O", 0.8047, 0.7308, 0.6397], ["O", 0.4571, 0.7022, 0.0123], ["O", 0.1353, 0.3281, 0.4728], ["O", 0.631, 0.53, 0.2598], ["Si", 0.3974, 0.5881, 0.9419], ["O", 0.1891, 0.4522, 0.2825], ["O", 0.6594, 0.6955, 0.8096], ["O", 0.8264, 0.7058, 0.2487], ["La", 0.5862, 0.892, 0.8725], ["Si", 0.1722, 0.9781, 0.6927], ["La", 0.7096, 0.4973, 0.8909], ["O", 0.9635, 0.1109, 0.5182], ["O", 0.2514, 0.9302, 0.5865], ["O", 0.4814, 0.3975, 0.3647], ["O", 0.941, 0.5551, 0.4666], ["Si", 0.4112, 0.3047, 0.6649]]}, "run_times": ["r²SCAN and HSE06 on the channel in our DFT code, 2 runs (3 to 12 atoms): 8 to 30 s each on 16 vCPUs (AMD EPYC, Intel Xeon).", "melt, quench and vibrations of the glass with PET-MAD, 6 runs (98 atoms): 1,743 to 2,119 s each on 4 vCPUs (AMD EPYC).", "r²SCAN relaxation of the glass in our DFT code, 6 runs (98 atoms): 202 to 848 s each on 16 vCPUs (AMD EPYC, Intel Xeon).", "levels of the glass in our DFT code, once with HSE06 and twice with dielectric-dependent PBE0, 6 runs (98 atoms): 207 to 514 s each on 16 vCPUs (AMD EPYC).", "melt and quench of the film with PET-MAD, 16 runs (118 atoms): 1,985 to 2,770 s each on 4 vCPUs (AMD EPYC).", "relaxation of the sheet on the film with PET-MAD and D3, 16 runs (154 atoms): 447 to 1,553 s each on 4 vCPUs (AMD EPYC).", "r²SCAN+rVV10 relaxation of the stack in our DFT code, 16 runs (154 atoms): 77 to 162 s each on 16 vCPUs (AMD EPYC, Intel Xeon)."]}